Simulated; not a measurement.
{"formula": "GeTe", "space_group": "R3m", "property": "the elastic constants, and the bulk, shear and Young's moduli", "method": {"name": "small strains, starting from the crystal as relaxed in revTPSS", "program": "VASP 6.6.1", "run_in": "revTPSS", "as_run": ["VASP strained the relaxed crystal, in revTPSS."], "by_quantity": ["bulk modulus: revTPSS, Hill's mean"], "in_general": "The cell is strained slightly along each independent direction, its atoms are relaxed, and the elastic constants are read from the stresses, in the ground state's own method and magnetic order. The moduli are Hill's means for a dense polycrystal at 0 K. They say how a perfect crystal gives at first, and nothing of when it yields or breaks. Our DFT code, VASP or ABINIT gives the forces and stresses, and our own scripts fit the constants to them. Outside our DFT code they also relax the atoms, and they correct VASP's stress for its cutoff."}, "notes": ["VASP strained the relaxed crystal, in revTPSS."], "caution": "Some of these results are doubtful; see the notes after them.", "values": {"bulk_modulus_in_GPa": 37, "shear_modulus_in_GPa": 30, "Young's_modulus_in_GPa": 71}, "structure": {"cell": {"a": 4.177, "c": 10.654}, "sites": [["Ge", "3a", 0, 0, 0], ["Te", "3a", 0, 0, 0.4716]], "relaxed_in": "revTPSS", "starting_structure": "a calculated one from the Materials Project"}, "notes_on_the_results": {"notes": ["Elastic constants in GPa (atoms relaxed under strains of about 1%, x along a and y in the plane of a and b): C₁₁ = 95.8, C₁₂ = 16.2, C₁₃ = 21.7, C₃₃ = 43.7, C₄₄ = 39.8, C₁₄ = −22.7.", "A polycrystal, by Hill's mean: bulk modulus 37.2 GPa, shear modulus 29.8 GPa, Young's modulus 70.5 GPa, Poisson's ratio 0.18. The crystal is so anisotropic that the mean is only a rough guide, since Reuss's and Voigt's bounds put the shear modulus between 24.0 and 35.6 GPa."]}, "run_times": {"this_calculation": ["The learned potential PET-OMat, finite-difference Hessian to precondition DFT's relaxation, 5 runs (2 atoms): 11 to 14 s each on 4 vCPUs (AMD EPYC), summing to 61 s.", "VASP, revTPSS relaxation in a fixed cell for the elastic constants, 4 runs (2 atoms, 1,024 k-points): from 54 s (2 steps) to 2.5 min (3 steps) on 16 vCPUs, summing to 8.1 min.", "VASP, revTPSS relaxation in a fixed cell for the elastic constants (2 atoms, 1,024 k-points, 2 steps): 59 s on 4 vCPUs (Intel Xeon).", "Together these used 2.3 vCPU-hours."]}}